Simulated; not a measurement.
{"formula": "Ti5Sn3As", "space_group": "P6_3/mcm", "property": "optical response and colour of a metal", "method": {"name": "r²SCAN", "program": "dft", "known_error": "In our tests on 21 metals, its reflectance near 633 nm missed the measured one by 4 percentage points in the median, but by 19 to 28 in copper, TiN and AuAl₂, and in an earlier test by 38 in VN."}, "notes": ["The spectrum is that of independent particles, without local fields or spin–orbit coupling. The free electrons' damping isn't calculated, but taken as 0.1 eV. The transitions between bands are smeared by 0.1 eV, and their lifetimes, which would smooth peaks and dips, are left out.", "A reflectance is a flat surface's at normal incidence, and the colour is that of its mirror reflection in daylight. They and ε are means over polarisations. The film is free-standing and has that mean ε, and the sunlight is AM1.5G. The sphere is far smaller than the wavelength, and a value for a range is a mean over photon energy.", "The lowest plasmon is taken as the first energy at which ε₁ rises through zero with an ε₂ under 2, or under 5 if that zero is sharp. The strongest peak of energy loss can lie far higher. Over 8 eV ε₁ often grazes zero, so the plasmon can be many eV wide, and another zero could have counted. Its energy hasn't been tested against measurement."], "values": {"unscreened_plasma_energy_of_free_electrons_eV": 2.44, "least_unscreened_plasma_energy_over_polarisations_eV": 2.05, "polarisation_of_plasmon_and_onset": "along c", "lowest_plasmon_eV": 17.05, "interband_onset_eV": null, "reflectance_percent": {"450 nm": 44, "550 nm": 44, "633 nm": 49, "650 nm": 50}, "permittivity_at_633_nm": {"ε1": 1.7, "ε2": 17}, "interband_ε2": {"0.5 eV": 49, "0.75 eV": 37, "1 eV": 32, "1.25 eV": 30, "1.5 eV": 23, "2 eV": 16, "3 eV": 16, "5 eV": 12}, "colour_CIELAB": {"L*": 73, "a*": 1, "b*": 1, "C*": 2}, "sunlight_absorbed_by_an_opaque_piece_percent": 47, "daylight_through_a_10_nm_film_percent": 29, "width_of_hyperbolic_range_eV": 0.0, "absorption_of_a_small_sphere_in_water_um2_per_um3": {"400 to 700 nm": 14, "700 to 1350 nm": 5.3}, "mean_interband_ε2_from_800_to_2500_nm": 33}, "structure": {"cell": {"a": 8.219, "c": 5.59}, "sites": [["Ti", "4d", "1/3", "2/3", 0], ["Ti", "6g", 0.2605, 0, 0.25], ["Sn", "6g", 0.6027, 0, 0.25], ["As", "2b", 0, 0, 0]], "relaxed_in": "r²SCAN", "starting_structure": "a guess, made by putting other elements into another crystal's structure, and relaxing or resizing it with learned potentials"}, "ground_state": {"method": "r²SCAN", "program": "dft", "energy_above_hull_meV_per_atom": 0, "magnetic_order": "none"}, "notes_on_the_results": {"notes": ["The free electrons' plasma energy is 2.44 eV (2.1 across c and 3.1 along c). The plasmon is given for light polarised along c, where the crystal conducts best. That polarisation's ε₁ first rises through zero at 0.65 eV, but with an ε₂ of 42 that is too damped to count as a plasmon. The lowest zero that is sharp, or has little loss, is the plasmon at 17.05 eV.", "Up to 8 eV, the mean ε₂ of the transitions between bands has a local peak of 14 at 4.5 eV. For light polarised along c, the ε₂ of the transitions between bands is already over 1 at 0.3 eV, the lowest energy that is looked at, so no onset is given. A clear window, in which it stays under 1 just above the plasmon, is looked for only where the plasmon lies under 5 eV.", "At 633 nm, depending on the polarisation, it reflects 47% across c and 53% along c, a contrast of 6 points.", "The absorption of a small sphere of it in water has no strong, clear peak between 0.5 and 5 eV, but rises to 43 μm² per μm³ by 5 eV. The sphere's plasmon needs ε₁ near −3.5 and a small ε₂.", "From 5.12 eV to 5.67 eV, ε₁ is negative for one polarisation and positive for another, and that is the widest of several such stretches. But to count as hyperbolic it has to be larger in size than ε₂ in both, and no such range is 0.05 eV wide. Within that stretch it comes nearest at 5.36 eV, where ε is 0.92 + 10i across c and −1.0 + 12i along c."]}, "run_times": {"this_property": ["r²SCAN single point with independent-particle optics (18 atoms, 216 k-points, 264 bands, k·p interpolation between the k-points): 2.4 min on 4 vCPUs (Intel Xeon)."]}}